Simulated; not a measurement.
{"formula": "Fe3Al2Si4", "space_group": "Cmcm", "property": "pair of antisites", "of": {"defect": "Al and Si on each other's sites", "charge": 0}, "method": {"name": "r²SCAN supercell, relaxed in a fixed cell", "program": "dft", "known_error": "It wasn't checked against measurement; in seven tests a larger cell changed it by up to 0.34 eV, and may change it by more where the two atoms aren't neighbours or leave their sites."}, "notes": ["Two nearby atoms of unlike elements, from among Al, Fe and Si, were exchanged in a supercell of 90 atoms that repeats every 10.0 Å, and all atoms were relaxed in the fixed cell.", "An element's sites are numbered in the order in which the structure lists them.", "The remaining notes are on the crystal's structure and ground state.", "r²SCAN puts the magnetic metals Cr, Fe and Co too low in energy beside many of their compounds, so one that has been made can seem unstable, most of all where that element is among its competing phases."], "structure": {"cell": {"a": 3.626, "b": 12.121, "c": 9.977}, "sites": [["Fe", "4c", 0, 0.1471, 0.25], ["Fe", "8f", 0, 0.35, 0.1258], ["Al", "8f", 0, 0.4425, 0.6097], ["Si", "4c", 0, 0.7585, 0.25], ["Si", "4c", 0, 0.9539, 0.25], ["Si", "8f", 0, 0.1809, 0.0134]], "relaxed_in": "r²SCAN", "starting_structure": "a measured one from the Crystallography Open Database"}, "values": {"energy_to_exchange_two_nearby_atoms_eV": 0.39}, "ground_state": {"method": "r²SCAN", "program": "dft", "energy_above_hull_meV_per_atom": 26, "magnetic_order": "none"}, "notes_on_the_results": {"notes": ["The cheapest pair is Al–Si2 (2.61 Å), whose exchange takes 0.39 eV.", "The mean distance to the atoms that were nearest to each site goes from 2.61 to 2.59 Å with Si on Al's site (4 Fe, 3 Al and 4 Si, which end at 2.46 to 2.86 Å) and from 2.53 to 2.55 Å with Al on Si2's site (5 Fe, 2 Si and 3 Al, which end at 2.37 to 2.63 Å).", "A learned potential (PET-OMat) gave DFT its first guesses, and found no other low minimum by pushing the atoms around this pair, leaving aside any in which it goes back. Also relaxed: Al–Si1 (2.81 Å), 0.13 eV higher; Al–Si3 (2.54 Å), 0.24 eV higher. Part of that comparison is only on the relaxation's coarser k-points. Further pairs were relaxed only with that potential, which puts Al–Fe2 (2.60 Å), Al–Fe2 (2.52 Å), Fe2–Si2 (2.53 Å) and 7 more higher, though it can misrank them."]}, "run_times": {"this_property": ["The learned potential PET-OMat, relaxations of a supercell with an antisite pair (90 atoms, 13 defect positions): 43 s on 16 vCPUs (AMD EPYC).", "r²SCAN relaxation in a fixed cell, 4 runs (90 atoms, 16 k-points, 4 steps): 55 to 72 s each on 16 vCPUs (AMD EPYC), summing to 4.4 min.", "r²SCAN single point, 9 runs: from 51 s (18 atoms, 720 k-points) to 14 min (90 atoms, 16 k-points, spin-polarised) on 16 vCPUs (AMD EPYC), summing to 66 min.", "r²SCAN single point (18 atoms, 80 k-points): 14 s on 4 vCPUs (AMD EPYC).", "Together these used 19 vCPU-hours.", "Its runs, timed or not, include those on the perfect crystal."]}}